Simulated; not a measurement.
{"formula": "LaSc2Zn3", "space_group": "P4/mmm", "property": "relaxed structure and formation energy", "method": {"name": "r²SCAN", "program": "dft", "known_error": "On alloys and other crystals with few anions or none in our tests, it missed measured formation enthalpies by 0.05 eV per atom and volumes by 1.5% on average. Its competing phases and elements may have used any of our builds. Put on one zero, their energies agreed within 0.13 meV per atom in nine of ten, but about one magnetic run in fifty ended in another state."}, "notes": ["A learned potential took the relaxation's first steps, and DFT finished it. No distortion of lower symmetry was looked for, except any that an order of spins or orbitals brings, so the crystal may be unstable against one.", "The hull is built from a list of measured and predicted phases of these elements, in the same method. Most of those were relaxed by a learned potential and then loosely by DFT, which in a few left the potential's cell as it was.", "In our tests the cohesive energies of 22 transition metals missed by 0.4 eV per atom on average, and a compound carries its elements' errors in proportion.", "The states at the Fermi level are averaged over about 0.1 eV.", "A label such as Zn1 counts that element's sites, in the structure's order.", "The formation energy is relative to double hcp La, hcp Sc (ferromagnetic in r²SCAN, unlike the real metal; the moments lower that metal by about 40 meV per Sc atom) and hcp Zn.", "Our list of phases has no other structure of this formula, so none was compared."], "caution": "Some of these results are doubtful; see the notes after them.", "structure": {"cell": {"a": 3.434, "c": 10.601}, "sites": [["La", "1a", 0, 0, 0], ["Sc", "2g", 0, 0, 0.3471], ["Zn", "1d", 0.5, 0.5, 0.5], ["Zn", "2h", 0.5, 0.5, 0.2056]], "relaxed_in": "r²SCAN", "before_relaxation": {"source": "a calculated one from the Alexandria database", "space_group": "P4/mmm", "cell": {"a": 3.45, "c": 10.657}, "sites": [["La", "1a", 0, 0, 0], ["Sc", "2g", 0, 0, 0.3465], ["Zn", "1d", 0.5, 0.5, 0.5], ["Zn", "2h", 0.5, 0.5, 0.2041]]}}, "values": {"formation_energy_eV_per_atom": -0.352, "energy_above_hull_meV_per_atom": 29, "cohesive_energy_eV_per_atom": 3.09, "band_gap_eV": 0.0, "states_at_fermi_level_per_eV_per_atom": 0.83, "unenhanced_sommerfeld_coefficient_mJ_per_K2_per_mol_of_atoms": 1.96, "density_g_per_cm3": 5.65, "volume_Å3_per_atom": 20.83, "magnetic_order": "ferromagnetic", "kind_of_order_is_decided_in_this_method": false, "net_moment_μB_per_formula_unit": 0.48, "dimensions_of_bonding": 3, "is_polar": false, "nearest_neighbours_Å": {"Sc–Zn": 2.85, "La–Zn": 3.26}, "neighbours": {"La": "8 Zn at 3.26 Å, 4 La at 3.43 Å and 2 Sc at 3.68 Å", "Sc": "8 Zn (4 at 2.85 and 4 at 2.92 Å), 5 Sc (1 at 3.24 and 4 at 3.43 Å) and 1 La at 3.68 Å", "Zn1": "8 Sc at 2.92 Å and 2 Zn at 3.12 Å", "Zn2": "4 Sc at 2.85 Å, 1 Zn at 3.12 Å and 4 La at 3.26 Å"}, "lowest_mixture_of_other_formulas": [{"formula": "ScZn", "space_group": "Pm-3m", "share_of_atoms": 0.667, "formation_energy_eV_per_atom": -0.407, "structure_is_from": "the Materials Project"}, {"formula": "LaZn", "space_group": "Pm-3m", "share_of_atoms": 0.333, "formation_energy_eV_per_atom": -0.329, "structure_is_from": "the Materials Project"}], "energy_above_that_mixture_meV_per_atom": 29}, "notes_on_the_results": {"notes": ["The magnetic order is undecided, since the lowest states are too close to rank with confidence. DFT often gives a metal weak moments that the real one lacks, so this one's may not be real."]}, "run_times": {"relaxation_and_ground_state": ["The learned potential PET-MAD, first guess at the structure, which DFT may not use (6 atoms): 12 s on 4 vCPUs (Intel Xeon).", "r²SCAN single point, 13 runs: from 6 s (6 atoms, 100 k-points, spin-polarised) to 24 s (6 atoms, 384 k-points, spin-polarised, light settings) on 4 vCPUs (AMD EPYC), summing to 3.2 min.", "r²SCAN relaxation, 2 runs (6 atoms, 288 k-points, spin-polarised, 5 steps): 15 s each on 16 vCPUs (AMD EPYC).", "r²SCAN single point with band energies (6 atoms, 726 k-points, bands at 164 k-points, spin-polarised): 13 s on 16 vCPUs (AMD EPYC).", "Together these used 25 vCPU-minutes."]}}